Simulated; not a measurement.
{"formula": "Rb2KHg3F12", "space_group": "P-1", "property": "magnetic ground state among collinear orders", "method": {"name": "r²SCAN", "program": "dft", "known_error": "On insulators without a U in our tests, it told rightly whether a magnet has a net moment or is an antiferromagnet in 124 of 135, missed measured ordered moments by 0.4 μB on average, and gave an order to 9 of 22 that really have none. Its competing phases and elements may have used any of our builds. Put on one zero, their energies agreed within 0.13 meV per atom in nine of ten, but about one magnetic run in fifty ended in another state."}, "notes": ["The moments are spins alone, and a site's is that within a sphere whose radius is about 0.4 of its atom's shortest bond.", "A label such as Hg1 counts that element's sites, in the structure's order.", "The values with spin–orbit coupling rest on a further run, with no atom moved and the spins started along c. All the others leave it out."], "caution": "Some of these results are doubtful; see the notes after them.", "structure": {"cell": {"a": 7.449, "b": 7.688, "c": 7.901, "alpha": 62.97, "beta": 88.39, "gamma": 61.37}, "sites": [["Rb", "2i", 0.3857, 0.2922, 0.5547], ["K", "1a", 0, 0, 0], ["Hg", "1b", 0, 0, 0.5], ["Hg", "1c", 0, 0.5, 0], ["Hg", "1e", 0.5, 0.5, 0], ["F", "2i", 0.073, 0.3627, 0.8223], ["F", "2i", 0.1076, 0.724, 0.8524], ["F", "2i", 0.1636, 0.7748, 0.4012], ["F", "2i", 0.2481, 0.0465, 0.4947], ["F", "2i", 0.3913, 0.2843, 0.1586], ["F", "2i", 0.415, 0.6388, 0.1777]], "relaxed_in": "r²SCAN", "starting_structure": "a calculated one from the Alexandria database"}, "values": {"magnetic_order": "ferrimagnetic", "kind_of_order_is_decided_in_this_method": false, "net_moment_μB_per_formula_unit": 1.0, "magnetisation_T": 0.034, "site_moments_μB": {"Hg1": 0.34, "Hg3": -0.32, "Hg2": 0.32, "F2": 0.15, "F5": -0.17, "F4": 0.16, "F1": 0.17, "F3": 0.17, "F6": -0.16}, "with_spin_orbit": {"sizes_of_spin_moments_μB": {"Hg": 0.32, "F": 0.16}, "net_spin_moment_μB_per_formula_unit": 0.97}, "without_it_on_the_same_k_points": {"sizes_of_spin_moments_μB": {"Hg": 0.33, "F": 0.16}, "net_spin_moment_μB_per_formula_unit": 1.0}, "list_of_orders": [{"order": "spins opposed in none of the Hg2–Hg3 pairs at 3.72 Å, none of the Hg1–Hg2 pairs at 4.07 Å, half of the Hg1–Hg3 pairs at 6.59 Å and all of the Hg2–Hg3 pairs at 6.75 Å", "energy_meV_per_magnetic_atom": -4.2}, {"order": "the ground state's order (spins opposed in all of the Hg2–Hg3 pairs at 3.72 Å, none of the Hg1–Hg2 pairs at 4.07 Å, all of the Hg1–Hg3 pairs at 6.59 Å and all of the Hg2–Hg3 pairs at 6.75 Å)", "energy_meV_per_magnetic_atom": -4.1}, {"order": "spins opposed in none of the Hg2–Hg3 pairs at 3.72 Å, all of the Hg1–Hg2 pairs at 4.07 Å, all of the Hg1–Hg3 pairs at 6.59 Å and none of the Hg2–Hg3 pairs at 6.75 Å", "energy_meV_per_magnetic_atom": -1.1}, {"order": "parallel spins", "energy_meV_per_magnetic_atom": 0}]}, "ground_state": {"method": "r²SCAN", "program": "dft", "energy_above_hull_meV_per_atom": 22}, "notes_on_the_results": {"notes": ["By their coarse meshes of k-points, the list's energies can be several meV off.", "The crystal's relaxation moved far from the starting structure.", "The crystal's relaxation began in space group R-3m with 18 atoms in the primitive cell, and didn't keep that symmetry.", "The magnetic order is undecided, since the lowest states are too close to rank with confidence. One of them has opposed spins and no net moment, and the values are for another. Spins are opposed in all of the Hg2–Hg3 pairs at 3.72 Å and in none of the Hg1–Hg2 pairs at 4.07 Å.", "This is the lowest state found from 21 collinear starts. The list's distances and energies, per Hg, are from rougher runs with fewer k-points, on one structure close to the final one. With the two compared states relaxed and with the full k-points, this state lies 3.6 meV per Hg below parallel spins. The list leaves out further states.", "In r²SCAN, a gap as narrow as this crystal's is often half the real one, or less."]}}